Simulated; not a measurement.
{"step": "SiHCl3* → SiCl3* + H*", "covered_by": "Cl*, 10 in the cell, or 8.7 a nm²", "face": "NiSi₂(111)", "about": "Part of a network of reactions for the thermal atomic layer deposition of NiSi2 on itself. The slab was cut from the crystal at rev-vdW-DF2's lattice (a = 5.437 Å), and is 10.9 Å thick, with its lowest 50% of atoms held and Si outermost. In rev-vdW-DF2 it had the lowest surface energy of 18 endings of 9 low-index faces that aren't polar, each in its smallest cell, at chemical potentials midway between those of the film's equilibria with its two neighbouring solids. In rev-vdW-DF2's tests of this slab with Cl, CO and an adatom, a finer k-mesh than the energies' moved an energy of adsorption by up to 0.02 eV (2.5%), a wider cell (where the site was the same) by 0.009 eV (1.1%), and more held layers by 0.01 eV (1.2%), where the percentages are of those energies' mean size.", "method": "Plane-wave PAW DFT in our DFT code. rev-vdW-DF2 made the structures and vibrations, from starts that learned potentials proposed, and r²SCAN+rVV10, optB88-vdW and RPBE are single points on those structures. optB88-vdW is close kin to rev-vdW-DF2, so their agreement shows little. RPBE has no dispersion, so it binds large fragments too weakly, to the slab and to each other. A star marks what is adsorbed. Energies are electronic, with no zero-point energy unless they say so. PET-MAD ran with D3 dispersion. The slab is Ni36Si72, with its lowest 54 atoms held, in a cell of 1.15 nm² by 30 Å, with a dipole correction. Its k-mesh is 2×2 shifted for structures and 3×3 shifted for energies, which are extrapolated from a Gaussian smearing of 0.2 eV. Each energy had a search for lower electronic states. rev-vdW-DF2's also tested for a magnet, and the other methods have spin only where it found one. In a bond or a structure the slab's atoms are marked (s) and the layer's (l), and z is from the slab's highest atom under the layer alone. Atoms count as bonded within 1.22 times the sum of their covalent radii plus 0.1 Å, and hollows of different stacking aren't told apart. Wavenumbers are with the slab held still, so by the reduced mass the stretch of a bond to one of its atoms is too low, by up to about half where that atom is much the lighter. The layer is held still too, so the stretch of a heavy atom's bond to one of its light atoms can be several times too low. The layer's copies are spectators, and whatever the equation names is added to them. Every structure has that same count, which stay whole on the slab but are arranged anew, and its energy is taken against the layer alone, as its own search arranged it, which needn't be the lowest way. What is added can squeeze the spectators into the rest of a small cell, which can cost more than on a wide face at this coverage. Only a metal atom that is added, bare or in a complex, may bond to spectators, and not if one of its ligands is their like. Any other bond to one counts as another species, and so as another step. Whether such a layer would form, or last at a process's temperature, isn't tested here. Each reactant and product is at its lowest found, in a cell of its own with the whole layer. But SiHCl3* was sought by landing the free molecule, so a lower form may lie behind a barrier. A path may pass through such a form, and the values still count from the given one.", "the_layer_alone_in_rev-vdW-DF2": {"copies_by_their_bonds": {"Cl to 1 Si": 9, "Cl to 1 Ni and 1 Si": 1}, "it_rebuilds_the_face": "It moves atoms of the slab by up to about 1.0 Å."}, "search": "The learned potential PET-MAD began 18 scans and 40 guesses with the bonds half made, tried tops in 112 further arrangements of the spectators, and refined the lowest. DFT tried 2 of its lowest paths, and a lower one may exist. Moves between sites, of the spectators too, are taken to be faster than the step.", "known_errors": ["Against 15 barriers of small molecules on Ru, Rh, Ir and NiAl, derived from measurements (three are those of functionals that match molecular beams, one of them RPBE), the mean absolute error was 0.41 eV (46% of the mean size) in rev-vdW-DF2, 0.50 (55%) in r²SCAN+rVV10, 0.35 (39%) in optB88-vdW and 0.16 (18%) in RPBE. On average rev-vdW-DF2 put the 7 from the gas 0.56 eV (77%) too low, the 5 splittings on the surface 0.29 eV (31%) too low and the 3 recombinations 0.28 eV (22%) too high. In rev-vdW-DF2, 29 differences between them of over 0.2 eV (0.87 on average) were 58% off, and 86% had the right sign. So rev-vdW-DF2 missed our pass mark (0.2 eV and 25%, with differences under 50% off and 85% right in sign). RPBE met it. Trends between faces are barely tested. No measured case had a halogen, a precursor or a large ligand, or was on Mo or a silicide.", "That check is of clean faces. Among spectators only two values were checked, water's binding among O on Ru and CO's barrier to burning among O on Rh (with 0.44 of a layer, against the measured 0.5), and the mean absolute error was 0.18 eV (20% of the mean size) in rev-vdW-DF2, 0.33 (37%) in r²SCAN+rVV10, 0.18 (21%) in optB88-vdW and 0.27 (30%) in RPBE. These are too few for a pass.", "A lower arrangement may exist. A fragment that is no step's reactant has seldom had such a start.", "Of 161 random states and tops on covered faces, a search twice as long from another seed found one lower by over 0.1 eV for 29 (18%), by 1.12 eV at most, and only a higher one for 25. It found one for 1 of the 2 that had none.", "In 14 random cases with no spin in the narrower cells, VASP's r²SCAN+rVV10 gave the saddles' heights over their two ends within 0.008 eV of this program's on average (1.0% of their mean size), and 0.04 eV at worst."], "outcome": "The top is a saddle that was converged on DFT's forces, with a negative curvature along its mode. DFT relaxations from its two sides gave the structures before and after it. Those could stop at 0.05 eV/Å, so either may be a shelf and no true minimum.", "top_above_the_reactants_eV": {"covered": {"rev-vdW-DF2": 2.63, "r²SCAN+rVV10": 2.87, "optB88-vdW": 2.7, "RPBE": 3.63, "range": "1.00 eV, 34% of their mean size (0.24 eV without RPBE)"}, "clean": {"rev-vdW-DF2": 0.51, "r²SCAN+rVV10": 0.61, "optB88-vdW": 0.55, "RPBE": 0.66}}, "top_above_the_free_molecule_eV": {"covered": {"rev-vdW-DF2": 2.31, "r²SCAN+rVV10": 2.52, "optB88-vdW": 2.23, "RPBE": 3.83, "range": "1.60 eV, 59% of their mean size (0.29 eV without RPBE)", "signs": "agree"}, "clean": {"rev-vdW-DF2": 0.12, "r²SCAN+rVV10": 0.2, "optB88-vdW": 0.05, "RPBE": 0.9}}, "rise_of_the_top_from_the_clean_face_eV": {"rev-vdW-DF2": 2.18, "r²SCAN+rVV10": 2.32, "optB88-vdW": 2.18, "RPBE": 2.93, "range": "0.75 eV, 31% of their mean size (0.14 eV without RPBE)", "signs": "agree"}, "rates": {"about": "By transition-state theory, at kT/h over the highest in free energy of the top and the two sides, with no tunnelling, diffusion or count of equivalent paths. Where two fragments meet, a constant is per site, and is to be multiplied by both coverages. The adsorbate's atoms vibrate harmonically on a rigid slab, with imaginary modes and those under 50 cm⁻¹ raised to that, which understates the entropy of what is loosely bound. They leave out the layer's own vibrations and the entropy of its arrangements. The products apart have no energy here, so no rise to them is counted.", "°C": [200, 300, 400], "forward": {"rev-vdW-DF2_zero_point_change_to_the_top_eV": -0.11, "rev-vdW-DF2_prefactor_over_the_top_at_300_°C_per_s": "2.7e+12", "log10_rate_constant_per_s": {"rev-vdW-DF2": [-14.5, -9.8, -6.4], "r²SCAN+rVV10": [-17.1, -11.9, -8.2], "optB88-vdW": [-15.3, -10.4, -6.9], "RPBE": [-25.2, -18.6, -13.9], "range": [10.7, 8.8, 7.5], "range_without_RPBE": [2.6, 2.1, 1.8]}}, "from_the_gas": {"about": "Of an ideal gas that is trapped at every collision, and then either leaves or takes this step, on 15 sites a nm². It assumes a free way to where the path begins, which may be a ready hole in the layer, so the real chance may be orders of magnitude lower.", "collisions_per_site_and_s_at_10_Pa": [6900.0, 6300.0, 5800.0], "log10_chance_per_collision_if_the_way_in_is_free": {"rev-vdW-DF2": [-27.6, -23.3, -20.2], "r²SCAN+rVV10": [-29.9, -25.1, -21.7], "optB88-vdW": [-26.9, -22.6, -19.6], "RPBE": [-43.9, -36.7, -31.6], "range": [17.0, 14.1, 12.0], "range_without_RPBE": [3.0, 2.5, 2.1]}}}, "in_rev-vdW-DF2": {"apart": {"SiHCl3*": "it lies clear of the slab", "H*": "H to 1 Ni and 1 Si"}, "along_the_path": {"before": {"eV_against_the_top_on_the_structures_mesh": -1.63, "parting_Si2–H3_Å": 1.49, "bonded": "it lies clear of the slab"}, "top": {"eV_against_the_top_on_the_structures_mesh": 0.0, "parting_Si2–H3_Å": 2.38, "bonded": "H to 1 Si"}, "after": {"eV_against_the_top_on_the_structures_mesh": -0.69, "parting_Si2–H3_Å": 2.83, "bonded": "Si to 1 Si; H to 1 Ni and 1 Si"}}, "at_the_top": {"bonds_to_the_slab_Å": {"H3–Si(s)": [1.64]}, "own_bonds_Å": {"Cl1–Si2": 2.07, "Si2–Cl4": 2.07, "Si2–Cl5": 2.06}, "bader_charge_e": -0.42, "bader_charges_e": {"Cl1": -0.69, "Si2": 2.08, "H3": -0.43, "Cl4": -0.69, "Cl5": -0.7}, "work_function_eV": {"the_layer_alone": 5.73, "with_it": 5.76}, "wavenumbers_cm-1": "929i 34 44 57 65 90 94 171 176 229 424 528 530 686 1395", "to_the_nearest_spectators_Å": ["Cl1–Cl(l) 3.23", "Cl5–Cl(l) 3.24", "Cl5–Cl(l) 3.35"], "structure_Å": "Cl1 0.00 0.00 3.66; Si2 -0.25 -1.81 2.69; H3 -0.93 -1.26 0.48; Cl4 -1.84 -2.76 3.62; Cl5 1.40 -2.91 3.23; Si(s) 0.14 -1.93 -0.57; Cl(l) -1.33 1.77 1.32; Cl(l) 2.33 -5.45 1.44; Cl(l) 2.87 -1.28 0.70"}}, "notes": ["The two faces' tops are bound in unlike ways, so their difference includes a change of path.", "In RPBE the reactant lies above the free molecule at this structure, so barriers and rates from that state mean little there."], "notes_on_the_results": {"doubts": ["SiHCl3*, with the layer, moves an atom of the slab by about 1.03 Å, so it doesn't simply lie on the face as that was cut.", "H*, with the layer, moves an atom of the slab by about 1.37 Å, so it doesn't simply lie on the face as that was cut.", "The top, with the layer, moves an atom of the slab by about 1.09 Å, so it doesn't simply lie on the face as that was cut."]}, "run_times": ["a search for a fragment's layers with the learned potential PET-MAD (126 atoms): 3,204 s on 16 vCPUs (AMD EPYC).", "anneals by molecular dynamics, and relaxations with a learned potential, and not DFT (118 atoms): 46 s on one shared H100.", "relaxations with a learned potential, and not DFT (118 atoms): 1 s on one shared H100.", "rev-vdW-DF2 relaxation of a slab in our DFT code, 3 runs (118 atoms): 63 to 117 s each on 16 vCPUs (AMD EPYC).", "rev-vdW-DF2 single point on a slab in our DFT code, with a search for lower electronic states, 4 runs (118 to 123 atoms): 28 to 426 s each on 16 vCPUs (AMD EPYC).", "a search for a fragment's poses with the learned potential PET-MAD (113 atoms): 843 s on 16 vCPUs (Intel Xeon).", "a search for a step's saddles with the learned potential PET-MAD, 2 runs (113 to 123 atoms): 2,312 to 2,651 s each on 16 vCPUs (AMD EPYC).", "a search for a fragment's poses among spectators with the learned potential PET-MAD (123 atoms): 658 s on 16 vCPUs (AMD EPYC).", "rev-vdW-DF2 search for a saddle and its ends in our DFT code, with the learned potential PET-MAD choosing the steps (123 atoms): 748 s on 16 vCPUs (AMD EPYC).", "r²SCAN+rVV10 single point on a slab in our DFT code, with a search for lower electronic states, 2 runs (118 to 123 atoms): 200 to 213 s each on 16 vCPUs (AMD EPYC).", "optB88-vdW single point on a slab in our DFT code, with a search for lower electronic states, 2 runs (118 to 123 atoms): 74 to 100 s each on 16 vCPUs (AMD EPYC, Intel Xeon).", "RPBE single point on a slab in our DFT code, with a search for lower electronic states, 2 runs (118 to 123 atoms): 67 s each on 16 vCPUs (Intel Xeon).", "rev-vdW-DF2 force constants of an adsorbate by finite differences in our DFT code (123 atoms): 481 s on 16 vCPUs (AMD EPYC)."]}